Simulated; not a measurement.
{"formula": "AuSc3O6", "space_group": "P-1", "property": "surface energy and band edges", "of": {"face": "(1 -1 0)", "termination": "half a plane of O, with O at 0.79 Å beneath it as cut"}, "method": {"name": "r²SCAN on a slab, with HSE06 for the band edges that are marked so", "program": "dft", "known_error": "In our tests on ten faces, ionisation energies were on average 0.4 eV off in HSE06 and 0.8 in r²SCAN, and up to 1.1 and 1.7 too low (MgO), and seven faces' affinities 0.3 and 0.4 eV off on average, and up to 0.9 and 1.2; the surface energy is untested."}, "notes": ["The band edges are the crystal's own, and leave out the face's states in the gap.", "The cut leaves half of one plane on each side, and a face that ends in a whole plane can have very different values.", "The cut breaks 19.0 Sc–O (2.12 to 2.43 Å) bonds per nm², for the two new faces together.", "The slab is bare and stoichiometric. A learned potential (PET-OMat) chose its cut and starting positions, from which r²SCAN relaxed it, with its middle held. A reconstruction may have been missed.", "The values leave out spin–orbit coupling.", "The remaining notes are on the crystal's structure and ground state.", "In our tests on compounds of Rh, Ir, Pd, Pt or Au with oxygen or a halogen, the gap in r²SCAN was typically 30 to 50% narrower than HSE06's, which may itself be too wide."], "values": {"surface_energy_J_per_m2": 1.11, "ionisation_energy_eV": 7.16, "electron_affinity_eV": 4.94, "ionisation_energy_hse06_eV": 8.01, "electron_affinity_hse06_eV": 4.51, "gap_at_face_eV": 1.75, "filled_surface_states_above_valence_top_eV": 0.47, "tensile_surface_stress_averaged_over_directions_N_per_m": 1.6, "outer_atoms_move_out_from_slab_middle_A": {"O": -0.09}}, "structure": {"cell": {"a": 3.272, "b": 5.285, "c": 6.785, "alpha": 88.46, "beta": 77.81, "gamma": 89}, "sites": [["Au", "1a", 0, 0, 0], ["Sc", "1b", 0, 0, 0.5], ["Sc", "2i", 0.386, 0.5292, 0.758], ["O", "2i", 0.1228, 0.1981, 0.2253], ["O", "2i", 0.1732, 0.6672, 0.1032], ["O", "2i", 0.4717, 0.2552, 0.5413]], "relaxed_in": "r²SCAN", "starting_structure": "a calculated one, made by putting other elements into a structure from the Materials Project or the Crystallography Open Database and relaxing it with the learned potential PET-OMat", "slab": {"atoms": 60, "thickness_A": 16.3, "surface_cell": {"a": 6.26, "b": 6.78, "gamma": 82.4}}}, "ground_state": {"method": "r²SCAN", "program": "dft", "energy_above_hull_meV_per_atom": 20, "magnetic_order": "none"}, "run_times": {"this_property": ["The learned potential PET-OMat, first guess at the structure, which DFT may not use (10 atoms): 10 s on 4 vCPUs (Intel Xeon).", "The learned potential PET-OMat, screening and relaxations of candidate slabs, 3 runs (at most 128 atoms): from 60 s (1 face) to 4.1 min (15 faces) on 16 vCPUs (AMD EPYC), summing to 6.5 min.", "r²SCAN relaxation in a fixed cell, 6 runs (cell with vacuum): from 30 s (40 atoms, 9 k-points, 6 steps) to 53 s (60 atoms, 9 k-points, 6 steps) on 16 vCPUs (Intel Xeon), summing to 3.8 min.", "r²SCAN single point, 6 runs (12 k-points, cell with vacuum): from 23 s (40 atoms) to 56 s (60 atoms) on 16 vCPUs (Intel Xeon), summing to 3.4 min.", "r²SCAN single point, 6 runs: from 12 s (10 atoms, 108 k-points) to 43 s (40 atoms, 4 k-points, cell with vacuum) on 4 vCPUs (Intel Xeon), summing to 2.7 min.", "r²SCAN single point with band energies, 3 runs (60 atoms, 12 k-points, cell with vacuum): from 26 s to 62 s (both of those: bands at 20 k-points) on 16 vCPUs, summing to 2.4 min.", "r²SCAN single point with band energies, 2 runs (10 atoms, bands at 1 k-point): 11 s (72 k-points) and 12 s (84 k-points) on 4 vCPUs (Intel Xeon).", "HSE06 single point with band energies (10 atoms, 84 k-points, bands at 3 k-points): 18 s on 16 vCPUs (Intel Xeon).", "HSE06 single point, 3 runs (40 atoms, cell with vacuum): from 46 s to 78 s (both of those: 4 k-points) on 16 vCPUs (Intel Xeon), summing to 2.9 min.", "Together these used 5.3 vCPU-hours.", "These runs were for 3 cuts of its faces together."]}}